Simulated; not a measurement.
{"formula": "CsPO2S", "space_group": "P-1", "property": "band gap", "method": {"name": "HSE06, without phonons or spin–orbit coupling, but for the values that name the coupling", "program": "dft"}, "values": {"band_gap_eV": 5.56, "gap_type": "direct", "valence_top_at": "Γ", "conduction_bottom_at": "Γ", "least_direct_gap_eV": 5.56, "band_gap_with_spin_orbit_eV": 5.56}, "structure": {"cell": {"a": 7.616, "b": 7.843, "c": 8.548, "alpha": 83.96, "beta": 65.77, "gamma": 76.32}, "sites": [["Cs", "2i", 0.1475, 0.168, 0.129], ["Cs", "2i", 0.3387, 0.6368, 0.3411], ["P", "2i", 0.2129, 0.197, 0.5832], ["P", "2i", 0.4232, 0.9065, 0.7322], ["O", "2i", 0.0845, 0.1873, 0.4945], ["O", "2i", 0.2425, 0.0073, 0.6792], ["O", "2i", 0.4369, 0.2001, 0.4456], ["O", "2i", 0.4799, 0.965, 0.2368], ["S", "2i", 0.1388, 0.3915, 0.7403], ["S", "2i", 0.3218, 0.7359, 0.9126]], "relaxed_in": "r²SCAN+rVV10", "starting_structure": "a calculated one from the Materials Project"}, "ground_state": {"method": "r²SCAN+rVV10", "program": "dft", "energy_above_hull_meV_per_atom": 15, "band_gap_eV": 4.77, "magnetic_order": "none"}, "notes_on_the_results": {"notes": ["Spin–orbit coupling doesn't change the gap in r²SCAN on this structure, and so is taken not to change HSE06's."], "on_the_method": {"known_error": "In our tests on crystals other than halides to which it gave 4 to 6 eV, HSE06 missed 14 measured band gaps by 0.4 eV on average, nearly always too narrow, and 28 edges of absorption by as much, either way."}}, "run_times": {"this_property": ["HSE06 single point with band energies (20 atoms, 18 k-points, bands at 7 k-points): 33 s on 16 vCPUs (AMD EPYC).", "r²SCAN single point (20 atoms, 3×3×3 k-mesh): 13 s on 4 vCPUs (AMD EPYC).", "r²SCAN single point (20 atoms, 120 k-points): 19 s on 16 vCPUs (AMD EPYC).", "r²SCAN single point with band energies, 2 runs (20 atoms, 3×3×3 k-mesh): 9 s (bands at 7 k-points) and 19 s (bands at 119 k-points) on 16 vCPUs (AMD EPYC).", "r²SCAN+SOC single point with band energies (20 atoms, 3×3×3 k-mesh, with a search for the band edges over many further k-points): 24 s on 16 vCPUs (AMD EPYC).", "Together these used 29 vCPU-minutes.", "Of these, the runs added for a study of the band edges with spin–orbit coupling (methods run: r²SCAN, r²SCAN+SOC) used 20 vCPU-minutes.", "A calculation may also rest on runs that weren't added for it."]}}